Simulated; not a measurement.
{"material": "amorphous SiO₂/largely crystalline HfO₂ with an oxide layer of 75% Lu and 25% Nb", "family": "dipole layers between amorphous silica and largely crystalline hafnia", "design": {"dopant": "Lu", "codopant": "Nb", "share": 25}, "added_cations_1e14_per_cm2": {"Lu": 5.44, "Nb": 1.81}, "method": "Learned potentials made this structure. NEP89 quenched the two films, and PET-MAD relaxed them, and then, with every mass set to 25 u, melted the middle of the stack at 5000 K, held it at 3200 K for 4.5 ps, cooled it to 1400 K in 9 ps and then to 100 K, and relaxed it. r²SCAN at 500 eV (PAW, Γ point, dipole correction) then relaxed it for up to 12 steps, towards 0.12 eV/Å. Atoms tagged 0 stayed where the potentials put them, and those tagged 2 moved as one body. The undoped stacks' and crystalline oxides' values were calculated beforehand in the DFT code, with the same PAW files. A threshold shift is the vacuum step of a blank, which is the same stack with a layer of HfO₂, less this stack's.", "check_against_measurements": "This method missed its check: for six elements, differences between mean shifts were 0.32 V off, where 0.25 was allowed and predicting no change gives 0.44. That supports a large change's direction, and not its size. The other quantities are unchecked. No measured shift was compared for Lu. No measured shift was compared for Nb.", "limits": "There is no silicon channel, gate metal or fixed charge, and the layer was put at the interface by hand. The potentials have no explicit long-range electrostatics. PET-MAD's energies favour large dipoles more than r²SCAN's do, so it probably exaggerates differences between layers. The slab's free faces can set its gap. The melt's height is fixed by an assumed volume for each oxide, which the added thickness mostly repeats.", "note": "This is one small glass. Its step scatters from glass to glass by 0.6 to 1.2 V, depending on the layer, so only the mean of many is a prediction. A state's shares are as the DFT code divides it among the atoms, and another division would give other shares.", "zero_of_the_shifts": "The blank only adds HfO₂ to HfO₂, which should shift nothing, yet its vacuum step lies 0.26 ± 0.05 V from that of the stack with no layer, for an unknown cause. So the zero of these shifts is unsure by about that much, and those from the blank were mostly more negative than the measured ones. This layer's mean shift is negative from the blank and positive from the stack with no layer, so the calculation doesn't show which way it moves a threshold.", "threshold_shift_of_all_cells_V": {"mean": -0.088, "standard_error": 0.078, "cells": 126, "mean_from_the_stack_with_no_layer": 0.186}, "r2SCAN": {"vacuum_step_hafnia_less_silica_eV": -1.165, "slab_gap_eV": 3.34, "highest_filled_state_shares": {"O": 0.91, "Si": 0.03, "Hf": 0.0, "Lu": 0.05, "Nb": 0.0}, "lowest_empty_state_shares": {"O": 0.29, "Si": 0.01, "Hf": 0.04, "Lu": 0.01, "Nb": 0.66}, "threshold_shift_V": 0.369, "largest_force_left_eV_per_angstrom": 0.108, "dopants": {"Lu": {"effective_coordination_number": 5.36, "oxygen_bond_angstrom": 2.185, "share_of_its_oxygens_on_Si": 0.43, "share_of_its_oxygens_on_Hf": 0.57}, "Nb": {"effective_coordination_number": 3.95, "oxygen_bond_angstrom": 1.891, "share_of_its_oxygens_on_Si": 0.1, "share_of_its_oxygens_on_Hf": 0.6}}, "Si_O_Si_bridges": 42, "oxygens_on_one_Si": 12, "O_O_bonds": 0}, "structure_from_the_learned_potentials": {"cell_angstrom": [10.5, 10.5, 29.0], "elements": "O Si O O Si O O O Si O O O Si Si O O Si O O Si Si Si O O O O O O O Si Si O O Si O Si Si O Si O O O O O O O Si O O Si O Si O Si O Si O O O Si O O O Si O O Si Si O O O O O O Hf O O Hf O Hf O Hf O O Hf O O O O O O Hf O O Hf Hf O O Hf O Hf O O O O O O Hf Hf Hf O Hf O Hf Hf O Hf O O O O Hf O O O Hf Hf O O Hf O O O Hf O O Hf O O O Hf O O O O O Lu O O Lu Lu O Nb Lu Lu O O O O O Nb O O O Lu O", "tags": "1110100111100111100000000110110111001101000010001111101001101001000010112221222212112121221121211111221121111122211211221122122112221211122212211111111111111111111111", "positions_angstrom": [[0.214, 2.256, 15.571], [9.555, 1.87, 14.445], [5.97, 6.168, 8.994], [5.727, 4.44, 7.25], [0.601, 8.715, 10.874], [9.86, 3.636, 5.851], [4.069, 10.345, 7.589], [7.371, 7.939, 10.25], [0.78, 2.026, 11.906], [6.913, 3.898, 9.638], [2.716, 3.862, 15.535], [3.89, 1.062, 5.247], [5.192, 7.603, 6.035], [6.291, 1.272, 11.173], [0.856, 5.03, 10.092], [3.178, 5.783, 9.048], [1.608, 6.164, 9.23], [2.062, 2.992, 5.599], [9.553, 6.292, 6.009], [6.739, 4.906, 8.408], [4.602, 10.347, 6.044], [10.162, 10.208, 6.476], [0.714, 2.523, 7.787], [4.682, 3.587, 5.162], [3.867, 2.398, 7.505], [8.531, 0.675, 14.795], [2.193, 1.275, 12.134], [0.279, 1.008, 5.679], [8.921, 2.398, 8.924], [8.523, 8.551, 9.386], [3.622, 2.554, 5.886], [1.226, 7.475, 10.07], [5.476, 1.729, 12.475], [0.125, 7.377, 13.599], [6.201, 0.14, 6.212], [4.479, 6.776, 8.878], [1.605, 8.511, 16.022], [0.334, 1.701, 10.353], [4.22, 1.172, 8.531], [3.067, 1.234, 9.632], [7.399, 4.626, 5.274], [4.439, 8.884, 5.337], [8.222, 4.952, 7.722], [5.248, 6.187, 5.24], [5.594, 1.104, 9.542], [1.017, 6.368, 7.716], [5.783, 4.693, 5.658], [9.318, 7.638, 8.344], [0.069, 5.99, 12.644], [0.12, 4.811, 11.529], [1.579, 9.889, 10.448], [2.758, 0.322, 10.947], [10.192, 1.54, 12.995], [8.778, 4.847, 6.175], [6.65, 10.23, 11.559], [7.301, 9.563, 6.714], [8.658, 9.953, 5.935], [8.549, 3.196, 14.525], [0.564, 8.49, 12.465], [10.303, 7.266, 7.1], [7.681, 2.074, 11.175], [10.142, 0.188, 8.031], [4.367, 7.405, 7.405], [8.267, 3.198, 10.182], [7.586, 9.566, 8.317], [0.325, 8.695, 6.446], [10.347, 1.604, 8.798], [0.586, 2.57, 6.171], [9.158, 4.225, 11.059], [6.732, 8.081, 6.312], [9.643, 9.201, 10.34], [4.311, 7.875, 9.985], [8.727, 9.404, 21.823], [5.227, 6.682, 22.022], [1.728, 8.156, 23.408], [6.851, 5.363, 16.434], [3.469, 1.76, 23.832], [10.474, 0.319, 22.302], [5.22, 4.152, 21.826], [10.474, 5.568, 22.309], [8.589, 5.176, 18.258], [5.23, 8.155, 23.413], [3.114, 9.108, 15.97], [10.247, 4.935, 16.231], [6.975, 0.318, 22.309], [5.371, 8.014, 17.906], [6.973, 1.757, 23.837], [6.995, 5.264, 20.197], [10.477, 9.451, 23.775], [1.725, 6.681, 22.02], [9.25, 7.733, 14.328], [8.661, 3.833, 19.759], [1.724, 1.432, 22.016], [10.474, 0.02, 20.211], [8.721, 2.904, 23.413], [1.724, 9.134, 19.716], [3.451, 8.118, 19.724], [7.007, 0.028, 19.986], [7.144, 1.12, 18.012], [5.07, 0.304, 18.155], [1.722, 2.904, 23.409], [6.98, 9.451, 23.785], [3.371, 5.278, 20.142], [10.475, 2.705, 20.013], [3.477, 7.012, 23.832], [5.271, 5.39, 18.376], [6.851, 2.76, 19.495], [5.148, 3.934, 19.72], [0.028, 1.262, 18.606], [5.147, 9.376, 16.141], [10.474, 1.757, 23.833], [3.475, 5.568, 22.307], [8.726, 6.682, 22.021], [3.412, 1.399, 18.572], [1.694, 3.996, 19.764], [8.724, 1.435, 22.02], [8.349, 4.031, 16.415], [0.013, 8.033, 19.727], [3.479, 9.454, 23.784], [10.478, 7.009, 23.836], [3.409, 2.72, 20.053], [8.723, 9.099, 19.644], [5.232, 9.402, 21.827], [5.225, 1.431, 22.023], [6.971, 7.988, 19.924], [8.728, 8.155, 23.41], [6.974, 5.567, 22.31], [10.49, 5.252, 20.116], [4.035, 5.969, 16.206], [3.474, 0.318, 22.306], [6.965, 4.2, 23.787], [1.731, 9.403, 21.822], [1.705, 5.078, 18.01], [5.221, 2.906, 23.412], [4.441, 3.093, 17.763], [1.633, 2.571, 18.007], [5.252, 9.249, 19.649], [8.716, 4.154, 21.829], [6.979, 7.008, 23.838], [1.722, 4.153, 21.826], [6.963, 6.571, 18.441], [10.467, 4.2, 23.783], [3.47, 4.203, 23.784], [6.85, 2.575, 16.587], [4.023, 9.989, 11.418], [1.77, 0.132, 18.343], [3.447, 6.601, 18.189], [9.012, 2.632, 17.938], [6.999, 10.046, 16.764], [5.166, 10.006, 13.163], [5.789, 9.228, 9.921], [3.543, 0.079, 20.196], [1.232, 3.718, 16.416], [10.411, 6.471, 18.188], [8.802, 9.221, 15.745], [0.342, 9.507, 16.107], [5.772, 8.557, 14.548], [5.367, 3.85, 14.659], [8.595, 7.806, 17.875], [1.619, 7.756, 17.56], [5.006, 4.466, 16.315], [0.961, 3.598, 12.192], [1.305, 7.429, 14.784], [8.952, 0.058, 18.187], [6.467, 2.095, 14.442], [5.088, 0.582, 15.003]]}, "structure_after_r2SCAN": {"cell_angstrom": [10.5, 10.5, 29.0], "elements": "O Si O O Si O O O Si O O O Si Si O O Si O O Si Si Si O O O O O O O Si Si O O Si O Si Si O Si O O O O O O O Si O O Si O Si O Si O Si O O O Si O O O Si O O Si Si O O O O O O Hf O O Hf O Hf O Hf O O Hf O O O O O O Hf O O Hf Hf O O Hf O Hf O O O O O O Hf Hf Hf O Hf O Hf Hf O Hf O O O O Hf O O O Hf Hf O O Hf O O O Hf O O Hf O O O Hf O O O O O Lu O O Lu Lu O Nb Lu Lu O O O O O Nb O O O Lu O", "tags": "1110100111100111100000000110110111001101000010001111101001101001000010112221222212112121221121211111221121111122211211221122122112221211122212211111111111111111111111", "positions_angstrom": [[-0.262, 2.079, 15.511], [9.212, 1.709, 14.25], [5.97, 6.169, 8.982], [5.727, 4.44, 7.25], [0.592, 8.714, 10.852], [9.86, 3.636, 5.851], [4.069, 10.345, 7.589], [7.327, 7.921, 10.196], [0.707, 1.97, 11.909], [6.872, 3.86, 9.605], [2.226, 3.764, 15.098], [3.89, 1.062, 5.247], [5.192, 7.603, 6.035], [6.322, 1.26, 10.998], [0.905, 4.999, 10.093], [3.185, 5.782, 9.035], [1.616, 6.156, 9.226], [2.062, 2.992, 5.599], [9.553, 6.292, 6.009], [6.739, 4.906, 8.408], [4.602, 10.347, 6.044], [10.162, 10.208, 6.476], [0.714, 2.523, 7.787], [4.682, 3.587, 5.162], [3.867, 2.398, 7.505], [8.142, 0.524, 14.493], [2.143, 1.266, 12.145], [0.279, 1.008, 5.679], [8.908, 2.386, 8.862], [8.513, 8.538, 9.386], [3.622, 2.554, 5.886], [1.219, 7.472, 10.053], [5.354, 1.695, 12.168], [-0.091, 7.345, 13.471], [6.201, 0.14, 6.212], [4.479, 6.776, 8.878], [1.236, 8.509, 15.867], [0.309, 1.694, 10.342], [4.22, 1.172, 8.531], [3.1, 1.234, 9.661], [7.399, 4.626, 5.274], [4.439, 8.884, 5.337], [8.222, 4.952, 7.722], [5.248, 6.187, 5.24], [5.644, 1.107, 9.406], [1.017, 6.368, 7.716], [5.783, 4.693, 5.658], [9.318, 7.638, 8.344], [-0.061, 5.969, 12.547], [0.072, 4.777, 11.471], [1.568, 9.899, 10.454], [2.755, 0.324, 10.972], [10.074, 1.408, 12.916], [8.778, 4.847, 6.175], [6.727, 10.221, 11.334], [7.301, 9.563, 6.714], [8.658, 9.953, 5.935], [8.204, 3.039, 14.233], [0.518, 8.468, 12.437], [10.303, 7.266, 7.1], [7.712, 2.055, 11.121], [10.142, 0.188, 8.031], [4.367, 7.405, 7.405], [8.25, 3.185, 10.112], [7.586, 9.566, 8.317], [0.325, 8.695, 6.446], [10.347, 1.604, 8.798], [0.586, 2.57, 6.171], [9.121, 4.257, 10.931], [6.732, 8.081, 6.312], [9.628, 9.195, 10.331], [4.325, 7.858, 9.999], [8.306, 9.295, 21.453], [4.806, 6.572, 21.653], [1.307, 8.046, 23.038], [6.454, 5.276, 16.074], [3.048, 1.65, 23.462], [10.053, 0.21, 21.932], [4.799, 4.042, 21.456], [10.053, 5.458, 21.939], [8.173, 5.085, 17.911], [4.808, 8.045, 23.043], [2.736, 9.103, 15.808], [9.819, 4.846, 15.871], [6.554, 0.208, 21.94], [4.939, 7.894, 17.592], [6.552, 1.648, 23.467], [6.589, 5.176, 19.839], [10.056, 9.341, 23.406], [1.304, 6.571, 21.65], [8.972, 7.709, 14.059], [8.246, 3.733, 19.404], [1.303, 1.322, 21.646], [10.059, -0.063, 19.823], [8.3, 2.794, 23.043], [1.296, 9.034, 19.343], [3.05, 8.032, 19.423], [6.592, -0.056, 19.651], [6.729, 1.038, 17.7], [4.654, 0.218, 17.816], [1.3, 2.794, 23.04], [6.559, 9.341, 23.416], [2.953, 5.183, 19.77], [10.069, 2.607, 19.628], [3.056, 6.902, 23.462], [4.883, 5.284, 18.028], [6.419, 2.668, 19.174], [4.727, 3.819, 19.36], [-0.376, 1.182, 18.189], [4.775, 9.244, 15.872], [10.052, 1.647, 23.463], [3.054, 5.458, 21.937], [8.305, 6.572, 21.652], [2.997, 1.306, 18.225], [1.282, 3.886, 19.402], [8.303, 1.325, 21.65], [7.944, 3.936, 16.094], [-0.434, 7.937, 19.416], [3.058, 9.344, 23.414], [10.057, 6.899, 23.467], [3.001, 2.621, 19.717], [8.313, 9.022, 19.292], [4.811, 9.292, 21.457], [4.804, 1.321, 21.653], [6.568, 7.902, 19.565], [8.307, 8.045, 23.04], [6.553, 5.457, 21.941], [10.075, 5.152, 19.752], [3.593, 5.86, 15.886], [3.053, 0.208, 21.936], [6.544, 4.09, 23.417], [1.31, 9.293, 21.453], [1.291, 5.01, 17.646], [4.8, 2.796, 23.042], [4.013, 3.01, 17.413], [1.258, 2.514, 17.682], [4.826, 9.157, 19.31], [8.294, 4.044, 21.459], [6.558, 6.898, 23.468], [1.3, 4.043, 21.456], [6.555, 6.474, 18.103], [10.046, 4.09, 23.413], [3.049, 4.093, 23.414], [6.414, 2.507, 16.275], [4.013, 9.943, 11.366], [1.368, 0.059, 18.0], [3.056, 6.502, 17.897], [8.542, 2.545, 17.634], [6.586, 9.93, 16.519], [5.347, 9.682, 12.922], [5.77, 9.228, 9.736], [3.128, -0.011, 19.836], [0.825, 3.673, 16.096], [9.992, 6.38, 17.875], [8.405, 9.097, 15.548], [-0.047, 9.476, 15.891], [5.559, 8.267, 14.432], [4.918, 3.751, 14.327], [8.198, 7.715, 17.512], [1.228, 7.756, 17.398], [4.614, 4.39, 15.983], [0.809, 3.546, 12.217], [0.98, 7.325, 14.741], [8.543, -0.024, 17.827], [6.095, 2.039, 14.134], [4.874, 0.352, 14.593]]}, "run_times": ["melt and quench of 2 cells with the learned potential PET-MAD, 64 runs (166 atoms): 3,004 to 6,030 s each on 4 vCPUs (AMD EPYC).", "r²SCAN relaxation, 127 runs (166 atoms): 113 to 1,209 s each on 16 vCPUs (AMD EPYC, Intel Xeon).", "HSE06 single point, 4 runs (166 atoms): 428 to 587 s each on 16 vCPUs (AMD EPYC)."]}